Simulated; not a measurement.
{"formula": "CrO", "space_group": "Cccm", "property": "surface energy and band edges", "of": {"face": "(1 1 1)", "termination": "O, with 2 Cr at 0.65 Å beneath it as cut"}, "method": {"name": "r²SCAN+U (U = 1 eV on Cr) on a slab, with HSE06 for the band edges that are marked so", "program": "dft", "known_error": "Magnets with a gap are untested, and on ten faces of other crystals ionisation energies were on average 0.8 eV too low in r²SCAN and 0.4 eV off in HSE06, and up to 1.7 and 1.1 too low. No slab in those tests had a U."}, "notes": ["The slab was started in the crystal's magnetic order, and no other was tried at the face.", "The band edges are the crystal's own, and leave out the face's states in the gap.", "The moments are sizes, for each element's outermost atoms, however deep those lie. Each is within a sphere whose radius is about 0.4 of its atom's shortest bond, so a change in that bond at the face changes the value by that alone.", "The cut breaks 11.0 Cr–O (2.00 Å) bonds per nm², besides 11.0 Cr–Cr (2.96 Å) contacts, for the two new faces together.", "In the slab's middle, the orbitals that have a U started from the crystal's own filling. Near its faces they went on from a thinner slab's, which had started from that too. The free atoms were slightly shaken. The outer ions' other fillings weren't searched, and one may lie lower.", "The slab is bare and stoichiometric. A learned potential (PET-OMat) chose its cut and starting positions, from which r²SCAN+U relaxed it, with its middle held. A reconstruction may have been missed.", "The remaining notes are on the crystal's structure and ground state.", "In our tests on oxides, the gap in r²SCAN with a U missed measured ones by 0.5 eV on average, and was about as often too wide as too narrow.", "r²SCAN+U can choose the wrong magnetic order, or give one to a crystal that really has none."], "caution": "Some of these results are doubtful; see the notes after them.", "values": {"surface_energy_J_per_m2": 1.3, "ionisation_energy_eV": 4.73, "electron_affinity_eV": 2.98, "ionisation_energy_hse06_eV": 5.44, "electron_affinity_hse06_eV": 2.59, "gap_at_face_eV": 1.39, "filled_surface_states_above_valence_top_eV": 0.17, "empty_surface_states_below_conduction_bottom_eV": 0.18, "tensile_surface_stress_averaged_over_directions_N_per_m": 0.0, "outer_atoms_move_out_from_slab_middle_A": {"O": -0.09}, "moment_within_spheres_of_topmost_atoms_μB": {"Cr": 2.77}, "their_moment_within_spheres_in_the_crystal_μB": {"Cr": 2.87}}, "structure": {"cell": {"a": 4.144, "b": 4.237, "c": 5.355}, "sites": [["Cr", "4e", 0.25, 0.25, 0], ["O", "4a", 0, 0, 0.25]], "relaxed_in": "r²SCAN+U (U = 1 eV on Cr)", "starting_structure": "a calculated one from the Materials Project", "slab": {"atoms": 56, "thickness_A": 18.1, "surface_cell": {"a": 5.93, "b": 6.77, "gamma": 64.7}}}, "ground_state": {"method": "r²SCAN+U", "program": "dft", "energy_above_hull_meV_per_atom": 79, "magnetic_order": "antiferromagnetic"}, "notes_on_the_results": {"notes": ["In HSE06 the crystal and the slab may have their open shells in different states, so its band edges are less sure.", "The remaining notes are on the crystal's structure and ground state.", "The crystal's relaxation began in space group C2/c with 4 atoms in the primitive cell, and ended within 0.03 Å of the higher symmetry of space group Cccm.", "The lowest calculated mixture of competing phases rests on the fitted energy of Cr, with which that metal's compounds are usually off by 0.1 eV for each of its atoms, and seldom by over 0.3. Alloys and other metal-rich compounds of Cr are left out in r²SCAN+U, and one of them might lower the mixture.", "In rougher runs, whose k-points may differ, another magnetic order lies only 0.2 meV per Cr above the one that is given, and has a gap in r²SCAN+U that is about 0.5 eV wider."]}, "run_times": {"this_property": ["The learned potential PET-OMat, first guess at the structure, which DFT may not use (8 atoms): 14 s on 4 vCPUs (AMD EPYC).", "The learned potential PET-OMat, screening and relaxations of candidate slabs, 3 runs (at most 96 atoms): from 68 s (1 face) to 3.4 min (12 faces) on 16 vCPUs, summing to 6.3 min.", "r²SCAN+U relaxation in a fixed cell, 9 runs (spin-polarised): from 13 s (8 atoms, 120 k-points, 4 steps) to 5.6 min (96 atoms, 6 k-points, cell with vacuum, 6 steps) on 16 vCPUs (Intel Xeon), summing to 21 min.", "r²SCAN+U single point, 3 runs (spin-polarised): from 13 s (8 atoms, 120 k-points) to 31 s (16 atoms, 72 k-points) on 4 vCPUs (Intel Xeon), summing to 68 s.", "r²SCAN+U single point, 9 runs (spin-polarised, cell with vacuum): from 30 s (40 atoms, 6 k-points) to 5.1 min (96 atoms, 8 k-points) on 16 vCPUs (Intel Xeon), summing to 17 min.", "r²SCAN+U single point with band energies, 3 runs (spin-polarised, cell with vacuum): from 2.7 min (56 atoms, 12 k-points, bands at 29 k-points) to 13 min (96 atoms, 8 k-points, bands at 22 k-points) on 16 vCPUs (Intel Xeon), summing to 25 min.", "r²SCAN+U single point with band energies (8 atoms, 72 k-points, bands at 1 k-point, spin-polarised): 9 s on 4 vCPUs (Intel Xeon).", "HSE06 single point with band energies (8 atoms, 72 k-points, bands at 7 k-points, spin-polarised): 21 s on 16 vCPUs (AMD EPYC).", "HSE06 single point, 2 runs (64 atoms, 6 k-points, spin-polarised, cell with vacuum): 98 min to 1.9 h each on 32 vCPUs (Intel Xeon).", "HSE06 single point (40 atoms, 6 k-points, spin-polarised, cell with vacuum): 35 min on 16 vCPUs (Intel Xeon).", "Together these used 140 vCPU-hours.", "These runs were for 3 cuts of its faces together."]}}